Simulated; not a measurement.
{"formula": "InP", "crystal": "InP", "space_group": "F-43m", "property": "how much a point defect lowers the lattice thermal conductivity", "of": {"defect": "Bi on P's site", "site": "4c (0.25, 0.25, 0.25)", "charge": 0, "unpaired_electrons": 0, "guest's_distance_from_that_site_in_r²SCAN_Å": 0.0, "masses_amu": {"Bi": 209.0, "P": 31.0}, "1e20_per_cm3_as_percent_of_the_atoms": 0.26}, "series": ["Defects on P's site in InP, at a charge of 0, as scatterers of heat", "Bi on P's site in InP, at each charge, as a scatterer of heat", "Bi on P's site in different crystals, at a charge of 0, as a scatterer of heat"], "method": {"programs": "VASP 6.6.1 for the forces, phono3py 4.13 for three-phonon scattering and the Boltzmann equation, FourPhonon 1.3 for four-phonon scattering, and our own scripts for the sum over the three lowest branches, isotope scattering (by Tamura's formula), relaxations, force constants and T-matrix", "steps": ["The defect's spin and starting structure were taken from a separate search of ours in VASP, among several structures. By that search's energies in r²SCAN+rVV10, set against HSE06's band edges, this is its stable charge for Fermi levels from 0 to 1.42 eV above the valence-band top, in a gap of 1.42 eV.", "It was relaxed in r²SCAN in supercells of 64 and 216 sites, and from r²SCAN's structure in HSE06 and in PBEsol in 64, each at that method's own lattice constants. Since one k-point can distort a defect in the small supercell, r²SCAN relaxed it there with 4 symmetric ones, and the force that one alone then leaves was taken out of the other two methods' relaxations. Its distances and stretching constants are given for the large supercell in r²SCAN, and for the small one in the other two.", "In each of those, force constants were calculated for the guest and its first neighbours, and for any far-moved or spin-bearing atoms and their neighbours, by moves of ±0.02 Å, with symmetry used for equivalent atoms. In r²SCAN's small supercell that was done for the nearest 17 atoms, out to about the second neighbours, and every method takes the outer ones' part from there. HSE06 and PBEsol take the change from the small supercell to the large one from r²SCAN. Further out, to about 12 Å, the change in the force constants comes from the defect's strain and the pure crystal's third-order constants.", "Each phonon's rate of scattering is the T-matrix's, which holds to all orders for one defect in an endless crystal (after Mingo and others, 2010). It's averaged over the defect's orientations, multiplied by the concentration, and added to the phonon's other rates. A rate that is given for a frequency is a weighted mean over the phonons within about 12% of it, each scaled to it as the fourth power (or within about 20% and as the square, for the pure crystal's). So near a sharp resonance it can be far from the rate at that very frequency. Mass and bonds interfere, so their separate parts don't add up to the whole. A resonance here is a frequency at which one scattering channel's phase shift rises through an odd multiple of π/2, where that channel scatters as strongly as it can. It may be sharp or very broad, and is counted only if the shift goes on by at least 0.1π before it falls back. The shifts are found with the crystal's spectrum smoothed over about 0.2% of its highest frequency, so a resonance that needs a sharper feature of that spectrum, such as a flat band's edge, isn't counted. In 200 tests on coarser grids of frequencies and wavevectors, 96% gave the same result within 3%. In the others the lowest resonance moved by up to 60%, or was found on only one grid.", "The pure crystal was relaxed in each method, at 0 K and with no thermal expansion. HSE06's was relaxed in r²SCAN with the hybrid's change in the forces and stress added, as found in a supercell of 64 atoms.", "Its harmonic force constants come from moving each atom by ±0.02 Å, in r²SCAN in a supercell of 216 atoms. HSE06's and PBEsol's are those, plus the method's own difference from r²SCAN in 64 atoms. Each supercell has one k-point, away from Γ, and a cutoff of 420 eV. The host's In has its d shell in the PAW core. The dipoles' long-range part has VASP's Born charges in PBEsol, and the electronic permittivity in r²SCAN from our DFT code. It's multiplied by 1.01 in HSE06 and 0.87 in PBEsol, as fitted to their distant force constants.", "Its third- and fourth-order constants were fitted to the forces in small, randomly shaken supercells, in r²SCAN and in PBEsol. HSE06 has no fit of its own. It takes r²SCAN's, with the third order multiplied by 1.04, the ratio of the two methods' cubic forces in one shaken supercell.", "The conductivity is the lattice's alone, with three-phonon, four-phonon and natural isotope scattering, and is a mean over directions unless one is named. Relaxation times were summed over a mesh of 29,791 wavevectors, except in the three lowest branches, which our own script summed over 6,000 distinct ones that crowd towards Γ. There the three- and four-phonon rates are interpolated, with the three-phonon ones near Γ calculated on meshes two and four times as fine. For longer waves than were calculated, both are taken to fall as the square of the frequency. What the full solution of the Boltzmann equation adds to the relaxation times' result was taken from a mesh of 9,261 wavevectors, and the tunnelling between branches was added."], "known_error": "This method missed our pass mark against measurements at 300 K. For 11 impurities that give few free carriers, r²SCAN's added thermal resistivity is typically off by a factor of 1.6, either way, where the mark was 1.5. The worst three are off by 2.5 to 3, and the conductivity itself typically by 22%. Of 21 pairs of their samples that differ clearly, 15 are in the right order. A twelfth impurity gave no result. The change in the force constants is cut off beyond the nearest atoms, in every method alike. Against r²SCAN's own forces for a frozen sound wave, on ten dopants, that put the bonds' part of the scattering off by about 10% in the middle of the acoustic band, and by a typical factor of 1.5 (2.7 at worst) at the lowest frequencies tested, either way. Against published calculations of 12 defects, r²SCAN's added resistivity is within 40% for nine. For three shallow dopants it's about two to four times smaller than theirs, which we haven't explained."}, "results": {"r²SCAN": {"mean_conductivity_at_300_K_W_per_m_K": {"pure": 63.4, "1e17 per cm³": 62.5, "1e18 per cm³": 56.9, "1e19 per cm³": 41.6, "1e20 per cm³": 22.1, "1e21 per cm³": 8.27}, "defects_per_cm3_that_lower_it_by": {"a tenth": 9.6e+17, "half": 3.2e+19}, "with_1e20_defects_per_cm3": {"fall_at_300_K_percent": 65, "added_thermal_resistivity_at_300_K_m_K_per_kW": 30, "conductivity_at_300_K_with_part_of_the_scattering_W_per_m_K": {"the change of mass alone": 23.7, "the change of the bonds alone": 35.8}, "other_conductivities_W_per_m_K": {"at 200 K": {"pure": 114, "with_defects": 30.1}, "at 400 K": {"pure": 41.8, "with_defects": 17.5}, "at 600 K": {"pure": 23.1, "with_defects": 12.3}, "with boundaries that limit free paths to 20 nm, at 300 K": {"pure": 5.05, "with_defects": 3.77}, "with boundaries that limit free paths to 100 nm, at 300 K": {"pure": 14.2, "with_defects": 7.9}, "with boundaries that limit free paths to 1000 nm, at 300 K": {"pure": 36.9, "with_defects": 13.9}}, "below_which_half_of_the_heat_is_carried_by_relaxation_times_at_300_K": {"frequency_THz": {"pure": 1.5}, "free_path_nm": {"pure": 620}}, "mean_scattering_rates_of_phonons_at_300_K_per_ns": {"0.5 THz": {"by_the_defects": 0.18, "by_their_mass_alone": 0.14, "by_their_bonds_alone": 0.013, "in_the_pure_crystal": 1.2}, "1 THz": {"by_the_defects": 17, "by_their_mass_alone": 4.8, "by_their_bonds_alone": 0.41, "in_the_pure_crystal": 5.0}, "1.5 THz": {"by_the_defects": 54, "by_their_mass_alone": 81, "by_their_bonds_alone": 24, "in_the_pure_crystal": 5.9}, "2 THz": {"by_the_defects": 46, "by_their_mass_alone": 25, "by_their_bonds_alone": 47, "in_the_pure_crystal": 20}}}, "lowest_resonance": {"frequency_THz": 1.3}, "the_guest's_neighbours": [{"to": "4 In", "distance_Å": 2.81, "stretching_constant_eV_per_Å2": 6.1}], "P's_neighbours_in_the_pure_crystal": [{"to": "4 In", "distance_Å": 2.58, "stretching_constant_eV_per_Å2": 5.6}], "principal_stiffnesses_against_moving_that_atom_alone_eV_per_Å2": {"Bi": [9.8, 9.8, 9.8], "P in the pure crystal": [10.5, 10.5, 10.5]}}, "HSE06": {"mean_conductivity_at_300_K_W_per_m_K": {"pure": 70.2, "1e17 per cm³": 68.8, "1e18 per cm³": 61.6, "1e19 per cm³": 44.5, "1e20 per cm³": 24.0, "1e21 per cm³": 8.86}, "defects_per_cm3_that_lower_it_by": {"a tenth": 7.4e+17, "half": 2.9e+19}, "with_1e20_defects_per_cm3": {"fall_at_300_K_percent": 66, "added_thermal_resistivity_at_300_K_m_K_per_kW": 27, "conductivity_at_300_K_with_part_of_the_scattering_W_per_m_K": {"the change of mass alone": 25.5, "the change of the bonds alone": 41.1}, "other_conductivities_W_per_m_K": {"at 200 K": {"pure": 124, "with_defects": 32.6}, "at 400 K": {"pure": 46.4, "with_defects": 19.1}, "at 600 K": {"pure": 26.5, "with_defects": 13.3}, "with boundaries that limit free paths to 20 nm, at 300 K": {"pure": 5.17, "with_defects": 3.87}, "with boundaries that limit free paths to 100 nm, at 300 K": {"pure": 14.8, "with_defects": 8.28}, "with boundaries that limit free paths to 1000 nm, at 300 K": {"pure": 39.8, "with_defects": 14.9}}, "below_which_half_of_the_heat_is_carried_by_relaxation_times_at_300_K": {"frequency_THz": {"pure": 1.6}, "free_path_nm": {"pure": 690}}, "mean_scattering_rates_of_phonons_at_300_K_per_ns": {"0.5 THz": {"by_the_defects": 0.15, "by_their_mass_alone": 0.12, "by_their_bonds_alone": 0.011, "in_the_pure_crystal": 1.1}, "1 THz": {"by_the_defects": 9.9, "by_their_mass_alone": 3.9, "by_their_bonds_alone": 0.3, "in_the_pure_crystal": 4.9}, "1.5 THz": {"by_the_defects": 89, "by_their_mass_alone": 75, "by_their_bonds_alone": 8.8, "in_the_pure_crystal": 4.6}, "2 THz": {"by_the_defects": 46, "by_their_mass_alone": 32, "by_their_bonds_alone": 49, "in_the_pure_crystal": 17}}}, "lowest_resonance": {"frequency_THz": 1.3}, "the_guest's_neighbours": [{"to": "4 In", "distance_Å": 2.78, "stretching_constant_eV_per_Å2": 6.4}], "P's_neighbours_in_the_pure_crystal": [{"to": "4 In", "distance_Å": 2.56, "stretching_constant_eV_per_Å2": 5.8}], "principal_stiffnesses_against_moving_that_atom_alone_eV_per_Å2": {"Bi": [10.2, 10.2, 10.2], "P in the pure crystal": [10.9, 10.9, 10.9]}}, "PBEsol": {"mean_conductivity_at_300_K_W_per_m_K": {"pure": 52.4, "1e17 per cm³": 51.9, "1e18 per cm³": 48.1, "1e19 per cm³": 36.2, "1e20 per cm³": 19.5, "1e21 per cm³": 7.88}, "defects_per_cm3_that_lower_it_by": {"a tenth": 1.3e+18, "half": 3.9e+19}, "with_1e20_defects_per_cm3": {"fall_at_300_K_percent": 63, "added_thermal_resistivity_at_300_K_m_K_per_kW": 32, "conductivity_at_300_K_with_part_of_the_scattering_W_per_m_K": {"the change of mass alone": 21.1, "the change of the bonds alone": 29.6}, "other_conductivities_W_per_m_K": {"at 200 K": {"pure": 97.6, "with_defects": 26.9}, "at 400 K": {"pure": 34.2, "with_defects": 15.3}, "at 600 K": {"pure": 18.5, "with_defects": 10.5}, "with boundaries that limit free paths to 20 nm, at 300 K": {"pure": 4.65, "with_defects": 3.5}, "with boundaries that limit free paths to 100 nm, at 300 K": {"pure": 12.4, "with_defects": 7.06}, "with boundaries that limit free paths to 1000 nm, at 300 K": {"pure": 30.6, "with_defects": 12.1}}, "below_which_half_of_the_heat_is_carried_by_relaxation_times_at_300_K": {"frequency_THz": {"pure": 1.4}, "free_path_nm": {"pure": 630}}, "mean_scattering_rates_of_phonons_at_300_K_per_ns": {"0.5 THz": {"by_the_defects": 0.22, "by_their_mass_alone": 0.17, "by_their_bonds_alone": 0.02, "in_the_pure_crystal": 1.5}, "1 THz": {"by_the_defects": 58, "by_their_mass_alone": 7.0, "by_their_bonds_alone": 0.73, "in_the_pure_crystal": 4.5}, "1.5 THz": {"by_the_defects": 39, "by_their_mass_alone": 68, "by_their_bonds_alone": 60, "in_the_pure_crystal": 9.6}, "2 THz": {"by_the_defects": 43, "by_their_mass_alone": 17, "by_their_bonds_alone": 40, "in_the_pure_crystal": 27}}}, "lowest_resonance": {"frequency_THz": 1.1}, "the_guest's_neighbours": [{"to": "4 In", "distance_Å": 2.79, "stretching_constant_eV_per_Å2": 6.2}], "P's_neighbours_in_the_pure_crystal": [{"to": "4 In", "distance_Å": 2.57, "stretching_constant_eV_per_Å2": 5.6}], "principal_stiffnesses_against_moving_that_atom_alone_eV_per_Å2": {"Bi": [9.4, 9.4, 9.4], "P in the pure crystal": [10.2, 10.2, 10.2]}}}, "agreement": "At 300 K, 1e20 of these defects per cm³ lower the mean conductivity by 65% in r²SCAN, 66% in HSE06 and 63% in PBEsol. So the methods agree closely on the added resistivity, whose largest value is 1.18 times the smallest. Beside that of the P that it replaces, the guest's mean stiffness is 7% lower in r²SCAN, 7% lower in HSE06 and 8% lower in PBEsol. In every method the change of mass alone scatters more than that of the bonds. The lowest resonance is at 1.3 THz in r²SCAN, 1.3 THz in HSE06 and 1.1 THz in PBEsol.", "structure": {"host": {"cell_in_Å": {"r²SCAN": {"a": 5.947}, "HSE06": {"a": 5.922}, "PBEsol": {"a": 5.932}}, "sites_in_r²SCAN": [["In", "4a", 0.0, 0.0, 0.0], ["P", "4c", 0.25, 0.25, 0.25]], "starting_structure": "a measured one from the Crystallography Open Database"}, "the_guest's_place_in_r²SCAN_as_fractions_of_the_cell": [0.25, 0.25, 0.25], "nearby_atoms_in_r²SCAN_in_Å_from_the_guest_with_x_along_a_and_y_in_the_plane_of_a_and_b": [["Bi", 0.0, 0.0, 0.0], ["In", -1.62, -1.62, -1.62], ["In", 1.62, 1.62, -1.62], ["In", 1.62, -1.62, 1.62], ["In", -1.62, 1.62, 1.62], ["P", -3.02, -3.02, 0.0], ["P", 0.0, -3.02, 3.02], ["P", -3.02, 0.0, 3.02], ["P", 3.02, 3.02, 0.0], ["P", -3.02, 0.0, -3.03], ["P", 0.0, 3.02, -3.02], ["P", 3.02, 0.0, 3.02], ["P", 3.03, -3.02, 0.0], ["P", 0.0, -3.02, -3.03], ["P", 3.02, 0.0, -3.02], ["P", -3.02, 3.02, 0.0], ["P", 0.0, 3.03, 3.02]]}, "notes": {"on all the methods": ["These values are for this defect alone, spread at random, with no clusters or precipitates. The higher concentrations may be far more than the crystal can dissolve.", "Spin–orbit coupling is left out.", "In r²SCAN, the added resistivity at 1e20 per cm³ changes by 2.1% without the finest mesh of wavevectors, by relaxation times, and by 3.5% if the second neighbours' own force constants come from the strain alone.", "The pure crystal's own force constants and scattering rates were calculated once beforehand, in 161 core-hours, which the runs below leave out."]}, "run_times": ["r²SCAN relaxation in VASP, 3 runs (64 to 216 atoms): 695 to 908 s each on 32 vCPUs (AMD EPYC, Intel Xeon).", "r²SCAN relaxation in VASP (64 atoms): 69 s on 16 vCPUs (Intel Xeon).", "r²SCAN force constants in VASP (64 atoms): 807 s on 16 vCPUs (AMD EPYC).", "the change in the force constants, and the supercell's stability, 4 runs: 1 to 2 s each on 4 vCPUs (Intel Xeon).", "r²SCAN force constants in VASP, 2 runs (216 atoms): 1,105 to 1,571 s each on 32 vCPUs (AMD EPYC, Intel Xeon).", "the T-matrix, and the Boltzmann equation in phono3py, 3 runs: 320 to 430 s each on 16 vCPUs (AMD EPYC, Intel Xeon).", "the scattering's phase shifts, for any resonances, 3 runs: 89 to 93 s each on 16 vCPUs (AMD EPYC).", "HSE06 relaxation in VASP (64 atoms): 317 s on 16 vCPUs (AMD EPYC).", "HSE06 force constants in VASP (64 atoms): 1,407 s on 16 vCPUs (Intel Xeon).", "PBEsol relaxation in VASP (64 atoms): 77 s on 16 vCPUs (AMD EPYC).", "PBEsol force constants in VASP (64 atoms): 169 s on 16 vCPUs (AMD EPYC)."]}